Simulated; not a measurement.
{"formula": "C18H12CuN2O2", "space_group": "P2_1/c", "property": "electric field gradients and quadrupole couplings", "method": {"name": "r²SCAN+rVV10", "program": "dft", "known_error": "In our tests on 74 crystals, none a known magnet or with a U, 83 quadrupole couplings lay typically 10% from the measured ones, but small ones can be far off, and in four salts with nearly degenerate d orbitals Fe's Mössbauer splittings were mostly 1.6 to 3 times too large."}, "notes": ["The gradients are for atoms at rest. Vzz is the tensor's principal value of largest size. A coupling is the size of eQVzz/h, for the isotope's tabulated quadrupole moment Q (Stone, IAEA, INDC(NDS)-0833, 2021). A site's number counts its element's sites in the structure's order.", "The gradients are those of the magnetic state, whose order, uneven filling of the orbitals or slight distortion can give a site a gradient or an asymmetry that the structure's symmetry forbids. Where it makes a site's atoms differ, the largest is given. An NQR line leaves out the hyperfine field of that order, which would split it.", "Our tests had no ²H, and no ¹⁴N in a molecule. Where water or a CH₃, NH₃ or NH₄ group turns, a measured coupling is an average, and can be far smaller.", "The remaining notes are on the crystal's structure and ground state.", "r²SCAN binds monovalent Cu in oxides too weakly against divalent Cu and the metal, by about 0.1 eV for each Cu atom in our test against measurement. So it makes Cu₂O unstable against CuO and Cu, though the real one is stable.", "Without a U, the gap in r²SCAN+rVV10 of a compound with moments on an open d shell can be several times too narrow.", "r²SCAN+rVV10 can choose the wrong magnetic order, or give one to a crystal that really has none."], "caution": "The crystal's structure or ground state is in some doubt; see the notes after the results.", "values": {"sites": {"N": {"Vzz_1e21_V_per_m2": -5.49, "asymmetry": 0.09, "isotope": "14N", "quadrupole_coupling_size_MHz": 2.71, "highest_NQR_line_MHz": 2.09}, "H1": {"Vzz_1e21_V_per_m2": 2.79, "asymmetry": 0.06, "isotope": "2H", "quadrupole_coupling_size_MHz": 0.192, "highest_NQR_line_MHz": 0.147}, "H2": {"Vzz_1e21_V_per_m2": 2.78, "asymmetry": 0.07, "isotope": "2H", "quadrupole_coupling_size_MHz": 0.192, "highest_NQR_line_MHz": 0.147}, "H3": {"Vzz_1e21_V_per_m2": 2.93, "asymmetry": 0.08, "isotope": "2H", "quadrupole_coupling_size_MHz": 0.203, "highest_NQR_line_MHz": 0.156}, "H4": {"Vzz_1e21_V_per_m2": 2.86, "asymmetry": 0.05, "isotope": "2H", "quadrupole_coupling_size_MHz": 0.198, "highest_NQR_line_MHz": 0.15}, "H5": {"Vzz_1e21_V_per_m2": 2.81, "asymmetry": 0.06, "isotope": "2H", "quadrupole_coupling_size_MHz": 0.194, "highest_NQR_line_MHz": 0.149}, "H6": {"Vzz_1e21_V_per_m2": 2.96, "asymmetry": 0.09, "isotope": "2H", "quadrupole_coupling_size_MHz": 0.204, "highest_NQR_line_MHz": 0.158}, "Cu": {"Vzz_1e21_V_per_m2": 3.19, "asymmetry": 0.73, "Vzz_axis": "towards a neighbouring O", "isotope": "63Cu", "quadrupole_coupling_size_MHz": 17.0, "highest_NQR_line_MHz": 9.21}, "C1": {"Vzz_1e21_V_per_m2": 2.97, "asymmetry": 0.78}, "C2": {"Vzz_1e21_V_per_m2": -2.9, "asymmetry": 0.73}, "C3": {"Vzz_1e21_V_per_m2": -2.22, "asymmetry": 0.44}, "C4": {"Vzz_1e21_V_per_m2": 2.98, "asymmetry": 0.22}, "C5": {"Vzz_1e21_V_per_m2": 1.63, "asymmetry": 0.23}, "C6": {"Vzz_1e21_V_per_m2": 2.82, "asymmetry": 0.19}, "C7": {"Vzz_1e21_V_per_m2": 3.54, "asymmetry": 0.23}, "C8": {"Vzz_1e21_V_per_m2": 3.29, "asymmetry": 0.11}, "C9": {"Vzz_1e21_V_per_m2": 1.51, "asymmetry": 0.57}, "O": {"Vzz_1e21_V_per_m2": 12.2, "asymmetry": 0.14, "isotope": "17O", "quadrupole_coupling_size_MHz": 7.55, "highest_NQR_line_MHz": 2.25}}}, "structure": {"cell": {"a": 9.912, "b": 5.032, "c": 15.077, "beta": 119.99}, "sites": [["N", "4e", 0.1225, 0.2271, 0.962], ["H", "4e", 0.0619, 0.0806, 0.8201], ["H", "4e", 0.2297, 0.0989, 0.2925], ["H", "4e", 0.2363, 0.5907, 0.263], ["H", "4e", 0.3899, 0.7292, 0.9305], ["H", "4e", 0.4176, 0.5865, 0.7542], ["H", "4e", 0.4617, 0.576, 0.6076], ["Cu", "2a", 0, 0, 0], ["C", "4e", 0.1323, 0.2267, 0.8778], ["C", "4e", 0.1784, 0.1014, 0.6219], ["C", "4e", 0.2043, 0.0925, 0.5368], ["C", "4e", 0.2282, 0.0928, 0.3638], ["C", "4e", 0.2568, 0.586, 0.1989], ["C", "4e", 0.3047, 0.5963, 0.0297], ["C", "4e", 0.3144, 0.5888, 0.9395], ["C", "4e", 0.358, 0.7293, 0.6927], ["C", "4e", 0.3837, 0.7216, 0.6108], ["O", "4e", 0.0813, 0.2213, 0.121]], "relaxed_in": "r²SCAN+rVV10", "starting_structure": "a measured one from the Crystallography Open Database"}, "ground_state": {"method": "r²SCAN+rVV10", "program": "dft", "energy_above_hull_meV_per_atom": 205, "magnetic_order": "ferromagnetic", "kind_of_order_is_decided_in_this_method": false}, "notes_on_the_results": {"notes": ["By Löwdin's projections, Cu's d orbitals hold 9.31 electrons, and dxy + dx²−y² − (dxz + dyz)/2 − dz² is +0.28, with z along the axis of Vzz. These counts move charge from anions to cations, so they compare only between sites with like neighbours, and to about 0.03 electron. A positive imbalance makes Vzz more positive, but uneven p orbitals, which aren't counted, often outweigh it.", "The remaining notes are on the crystal's structure and ground state.", "The magnetic order is undecided, since the lowest states are too close to rank with confidence."]}, "run_times": {"this_property": ["r²SCAN+rVV10 single point with electric field gradients (70 atoms, 60 k-points, spin-polarised): 71 s on 16 vCPUs (Intel Xeon).", "r²SCAN+rVV10 single point (70 atoms, 60 k-points, spin-polarised): 68 s on 16 vCPUs (AMD EPYC).", "Together these used 37 vCPU-minutes."]}}